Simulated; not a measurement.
{"formula": "TiPd5Ag2", "space_group": "I4/mmm", "property": "electric field gradients and quadrupole couplings", "method": {"name": "r²SCAN", "program": "our DFT code", "known_error": "In our tests on 74 crystals, 83 quadrupole couplings of various elements lay typically 10% from the measured ones, and within 25% four times in five, though small ones can be far off."}, "notes": ["The gradients are for atoms at rest. Vzz is the tensor's principal value of largest size. A coupling is the size of eQVzz/h, for the isotope's tabulated quadrupole moment Q (Stone, IAEA, INDC(NDS)-0833, 2021). A site's number counts its element's sites in the structure's order."], "caution": "Some of these results are doubtful; see the notes after them.", "structure": {"cell": {"a": 4.008, "c": 15.36}, "sites": [["Ti", "2a", 0, 0, 0], ["Pd", "2b", 0, 0, 0.5], ["Pd", "8g", 0, 0.5, 0.1184], ["Ag", "4e", 0, 0, 0.2511]], "relaxed_in": "r²SCAN", "starting_structure": "a guess, made by putting other elements into a known structure and scaling its cell"}, "values": {"sites": {"Ti": {"Vzz_1e21_V_per_m2": -0.69, "asymmetry": 0.0, "Vzz_axis": "along c", "isotope": "49Ti", "quadrupole_coupling_size_MHz": 4.09, "highest_NQR_line_MHz": 0.877}, "Pd1": {"Vzz_1e21_V_per_m2": -8.07, "asymmetry": 0.0, "isotope": "105Pd", "quadrupole_coupling_size_MHz": 129, "highest_NQR_line_MHz": 38.6}, "Pd2": {"Vzz_1e21_V_per_m2": -6.74, "asymmetry": 0.07, "isotope": "105Pd", "quadrupole_coupling_size_MHz": 108, "highest_NQR_line_MHz": 32.3}, "Ag": {"Vzz_1e21_V_per_m2": -0.49, "asymmetry": 0.0}}}, "ground_state": {"method": "r²SCAN", "program": "our DFT code", "energy_above_hull_meV_per_atom": 7, "magnetic_order": "none"}, "notes_on_the_results": {"notes": ["The gradient at Pd1 and Pd2 is what is left of large parts that cancel. In our repeats of gradients over 0.3 × 10²¹ V/m² that passed our other checks, our DFT code's and VASP's sizes differed by over a quarter at 3 of 36 sites of Pd and 12 of 55 of Pt.", "At Pd1, Pd2 and Ag, a coarser mesh of k-points may change the gradient by up to a quarter, or by 0.04 × 10²¹ V/m² where it is small."]}, "run_times": {"this_property": ["Our DFT code, r²SCAN single point with electric field gradients (8 atoms, 3,087 k-points): 28 s on 16 vCPUs (Intel Xeon).", "Our DFT code, r²SCAN single point with electric field gradients (8 atoms, 1,728 k-points): 27 s on 4 vCPUs (AMD EPYC).", "Together these used 9.3 vCPU-minutes."]}}